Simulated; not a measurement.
{"formula": "BaSrCdSb2", "space_group": "Cmc2_1", "property": "refractive index and optical absorption", "method": {"name": "r²SCAN+rVV10 by independent particles, moved to HSE06's gap, without excitons, local fields, phonons or spin–orbit coupling", "program": "dft", "known_error": "In our tests on 54 crystals with direct gaps over 1.2 eV, it missed the refractive index measured below the gap by 3% on average, while Abbe numbers were about a quarter too high, and absorption near the edge was often only half the measured."}, "notes": ["If p, d or f levels of Sb form a band edge, spin–orbit coupling mixes them, which can shrink the spread between polarisations.", "The remaining notes are on the crystal's structure and ground state.", "Without spin–orbit coupling, a narrow gap in r²SCAN+rVV10 of a compound of Sb, Te, Hg or Tl can be too wide as well as too narrow.", "With spin–orbit coupling a gap in r²SCAN+rVV10 is usually too narrow, so it needn't be nearer the real one than the gap without."], "caution": "Some of these results are doubtful; see the notes after them.", "values": {"refractive_index_at_long_wavelengths": 3.19, "electronic_permittivity": 10.2, "refractive_index_at_589_nm": 4.16, "refractive_index_at_589_nm_by_polarisation": {"along a": 4.61, "along b": 4.0, "along c": 3.85}, "birefringence_at_long_wavelengths": 0.128, "birefringence_at_589_nm": 0.755, "abbe_number": null, "onset_of_direct_absorption_at_1_per_μm_eV": 1.18, "onset_above_band_gap_eV": 0.25, "onset_of_direct_absorption_at_10_per_μm_eV": 2.13, "direct_absorption_at_589_nm_per_μm": 8.7, "efficiency_of_an_ideal_solar_cell_0.5_μm_thick_by_direct_absorption_percent": 23.1}, "structure": {"cell": {"a": 4.838, "b": 18.601, "c": 7.778}, "sites": [["Ba", "4a", 0, 0.2018, 0], ["Sr", "4a", 0, 0.023, 0.3094], ["Cd", "4a", 0, 0.4074, 0.1481], ["Sb", "4a", 0, 0.1669, 0.5499], ["Sb", "4a", 0, 0.4379, 0.5252]], "relaxed_in": "r²SCAN+rVV10", "starting_structure": "a calculated one, made by putting other elements into a structure from the Materials Project or the Crystallography Open Database and relaxing it with the learned potential PET-OMat"}, "ground_state": {"method": "r²SCAN+rVV10", "program": "dft", "energy_above_hull_meV_per_atom": 0, "magnetic_order": "none"}, "notes_on_the_results": {"notes": ["Every transition is moved up by 0.21 eV, which makes the least direct gap 1.13 eV, as in HSE06. The band gap in HSE06 is 0.93 eV, and without phonons nothing is absorbed between the two.", "The transition across r²SCAN+rVV10's least direct gap, at Γ, is allowed: its Kane energy 2|p|²/m is 1.85 eV, as a mean over polarisations (0.58 along a, 0.00 along b and 5.0 along c). That is summed over the 2 transitions within about 0.03 eV of the lowest.", "Some polarisation reaches 1 per μm at 1.14 eV, and at 1.63 eV all of them do, a spread of 0.48 eV. By axis, it is first reached at 1.63 eV along a, 1.29 eV along b and 1.14 eV along c.", "Up to 8 eV, the mean ε₂, smoothed by 0.1 eV, has a peak of 16 at 2.8 eV.", "Light of 589 nm lies above the direct gap, so the index there is the real part of a complex one, which we haven't tested and which can change fast with the wavelength. The mean index rises by 0.6119 from 656 to 486 nm, for an Abbe number of 5.2, which doesn't count, since the crystal absorbs at or near those wavelengths.", "Sunlight (AM1.5G) offers 51.7 mA/cm² above the band gap of 0.93 eV, of which a film 500 nm thick on a mirror, with no reflection at its front, absorbs 39.3 by direct transitions. With only the radiative loss of a perfect absorber with that gap, a film's efficiency would be 23.1%.", "Spin–orbit coupling, which is left out, narrows the least direct gap by 0.18 eV, and may move the onsets by as much. The absorption at 589 nm could then be much stronger.", "The onsets share the error of HSE06's gap. In our tests on 27 semiconductors to which it gave under 1 eV, HSE06 missed the measured gap by 0.2 eV on average."]}, "run_times": {"this_property": ["HSE06 single point with band energies (10 atoms, 48 k-points, bands at 1 k-point): 15 s on 16 vCPUs (AMD EPYC).", "r²SCAN+rVV10 single point with independent-particle optics (10 atoms, 135 k-points, 150 bands, k·p interpolation between the k-points): 2.1 min on 4 vCPUs (Intel Xeon).", "r²SCAN+rVV10 single point with independent-particle optics (10 atoms, 135 k-points, 1 k-point for the optics, 38 empty bands): 78 s on 4 vCPUs (Intel Xeon).", "Together these used 17 vCPU-minutes."]}}